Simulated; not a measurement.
{"formula": "HfTaCAs", "space_group": "P-6m2", "property": "relaxed structure and formation energy", "method": {"name": "r²SCAN", "program": "dft", "known_error": "On compounds other than oxides and halides in our tests, it missed measured formation enthalpies by 0.06 eV per atom and volumes by 1.6% on average. Its competing phases and elements may have used any of our builds. Put on one zero, their energies agreed within 0.13 meV per atom in nine of ten, but about one magnetic run in fifty ended in another state."}, "notes": ["A learned potential took the relaxation's first steps, and DFT finished it. No distortion of lower symmetry was looked for, except any that an order of spins or orbitals brings, so the crystal may be unstable against one.", "The values with spin–orbit coupling rest on a further run, with no atom moved. All the others leave it out.", "The hull is built from a list of measured and predicted phases of these elements, in the same method. Most of those were relaxed by a learned potential and then loosely by DFT, which in a few left the potential's cell as it was.", "In our tests the cohesive energies of 22 transition metals missed by 0.4 eV per atom on average, and a compound carries its elements' errors in proportion.", "The states at the Fermi level are averaged over about 0.1 eV.", "A label such as As1 counts that element's sites, in the structure's order."], "structure": {"cell": {"a": 3.369, "c": 12.094}, "sites": [["Hf", "2g", 0, 0, 0.3449], ["Ta", "2h", "1/3", "2/3", 0.149], ["C", "2i", "2/3", "1/3", 0.2438], ["As", "1a", 0, 0, 0], ["As", "1d", "1/3", "2/3", 0.5]], "relaxed_in": "r²SCAN", "before_relaxation": {"source": "a calculated one from the Open Quantum Materials Database", "space_group": "P-6m2", "cell": {"a": 3.368, "c": 12.227}, "sites": [["Hf", "2g", 0, 0, 0.3444], ["Ta", "2h", "1/3", "2/3", 0.1497], ["C", "2i", "2/3", "1/3", 0.244], ["As", "1a", 0, 0, 0], ["As", "1d", "1/3", "2/3", 0.5]]}}, "values": {"formation_energy_eV_per_atom": -0.911, "energy_above_hull_meV_per_atom": 13, "cohesive_energy_eV_per_atom": 7.11, "band_gap_eV": 0.0, "states_at_fermi_level_per_eV_per_atom": 0.15, "unenhanced_sommerfeld_coefficient_mJ_per_K2_per_mol_of_atoms": 0.36, "density_g_per_cm3": 12.47, "volume_Å3_per_atom": 14.86, "magnetic_order": "none", "formation_energy_with_spin_orbit_eV_per_atom": -0.911, "band_gap_with_spin_orbit_eV": 0.0, "states_at_fermi_level_with_spin_orbit_per_eV_per_atom": 0.13, "dimensions_of_bonding": 3, "is_polar": false, "nearest_neighbours_Å": {"Ta–C": 2.26, "Hf–C": 2.3, "Ta–As": 2.65, "Hf–As": 2.7}, "neighbours": {"Hf": "3 C at 2.30 Å, 3 As at 2.70 Å, 3 Ta at 3.07 Å and 7 Hf (6 at 3.37 and 1 at 3.75 Å) [HfC₃As₃ octahedron, angles 77 to 94°]", "Ta": "3 C at 2.26 Å, 3 As at 2.65 Å, 3 Hf at 3.07 Å and 7 Ta (6 at 3.37 and 1 at 3.60 Å) [TaC₃As₃ octahedron, angles 79 to 97°]", "C": "3 Ta at 2.26 Å and 3 Hf at 2.30 Å", "As1": "6 Ta at 2.65 Å", "As2": "6 Hf at 2.70 Å"}, "lowest_mixture_of_other_formulas": [{"formula": "Hf2Ta4C3As3", "space_group": "C2/c", "share_of_atoms": 0.6, "formation_energy_eV_per_atom": -0.846, "structure_is_from": "OQMD"}, {"formula": "HfAs", "space_group": "P6_3/mmc", "share_of_atoms": 0.2, "formation_energy_eV_per_atom": -1.151, "structure_is_from": "the Materials Project"}, {"formula": "HfTaC2", "space_group": "R-3m", "share_of_atoms": 0.2, "formation_energy_eV_per_atom": -0.931, "structure_is_from": "the Materials Project"}], "energy_above_that_mixture_meV_per_atom": 13}, "notes_on_the_results": {"notes": ["Through its 3 C and 3 As, Hf shares a face with 1 Hf, edges with 6 Hf and 3 Ta, and corners with 6 Hf (Hf–As–Hf 138°) and 3 Ta. Through its 3 C and 3 As, Ta shares a face with 1 Ta, edges with 3 Hf and 6 Ta, and corners with 3 Hf and 6 Ta (Ta–As–Ta 137°).", "The formation energy is relative to hcp Hf, bcc Ta, graphite and black As (not its usual form).", "Another structure of this formula, one from OQMD in space group P-3m1, lies 13 meV per atom below the crystal. That structure has a formation energy of −0.924 eV per atom and 14.9 Å³ per atom, and is listed with 8 atoms in its primitive cell. On its own mesh of k-points, that structure's gap is zero in r²SCAN.", "No lower state came from starting with parallel spins.", "Its electrons could fill whole bands, but these overlap the next by at least 0.80 eV."]}, "run_times": {"relaxation_and_ground_state": ["The learned potential PET-MAD, first guess at the structure, which DFT may not use (8 atoms): 11 s on 4 vCPUs (AMD EPYC).", "r²SCAN single point, 5 runs (8 atoms): from 14 s (363 k-points, light settings) to 41 s (900 k-points) on 4 vCPUs (Intel Xeon), summing to 2.0 min.", "r²SCAN relaxation (8 atoms, 363 k-points, 6 steps): 30 s on 4 vCPUs (Intel Xeon).", "r²SCAN single point with band energies, 3 runs (8 atoms, 576 k-points): from 27 s (bands at 20 k-points) to 56 s (bands at 180 k-points) on 4 vCPUs (Intel Xeon), summing to 1.9 min.", "r²SCAN single point with band energies (8 atoms, 576 k-points, bands at 471 k-points): 13 s on 16 vCPUs (AMD EPYC).", "r²SCAN single point with density of states (8 atoms, 243 k-points, 1,944-point k-mesh for the density of states): 33 s on 4 vCPUs (Intel Xeon).", "r²SCAN+SOC single point with density of states (8 atoms, 243 k-points, 1,944-point k-mesh for the density of states): 28 s on 16 vCPUs (Intel Xeon).", "Together these used 32 vCPU-minutes."]}}